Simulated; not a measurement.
{"formula": "SnF2", "space_group": "C2/c", "property": "infrared spectrum", "method": {"name": "r²SCAN, from the harmonic vibrations at Γ and the Born charges", "program": "dft", "known_error": "In our tests of r²SCAN on 200 measured infrared and Raman lines of 41 crystals, half of the frequencies were within 1.6% and nine in ten within 7%, soft ones worst, but no intensity was compared with a measurement."}, "notes": ["By symmetry, the optical modes are 18Ag + 18Bg, seen in Raman spectra alone; and 17Au + 16Bu, seen in infrared spectra alone.", "Only a few kinds of bond are examined in naming a mode's motion, so it may also stretch others.", "The lines are at their harmonic, transverse frequencies. Stability away from Γ wasn't calculated. Intensities are areas, averaged over directions and for a mole of the formula as it's written. A relative one has the largest as 100, and is null where symmetry forbids the line. Brackets give the direction of the field that is absorbed. Only the main shares of the kinetic energy are given.", "The values leave out spin–orbit coupling.", "The remaining notes are on the crystal's structure and ground state.", "The gap of a halide in r²SCAN is typically 25 to 35% too narrow, by our tests."], "caution": "Some of these results are doubtful; see the notes after them.", "structure": {"cell": {"a": 13.313, "b": 4.889, "c": 13.771, "beta": 109.55}, "sites": [["Sn", "8f", 0.1178, 0.0292, 0.1859], ["Sn", "8f", 0.1273, 0.489, 0.9415], ["F", "8f", 0.0278, 0.3172, 0.5814], ["F", "8f", 0.1144, 0.2147, 0.8196], ["F", "8f", 0.1784, 0.1588, 0.0424], ["F", "8f", 0.2376, 0.2447, 0.6932]], "relaxed_in": "r²SCAN", "starting_structure": "a measured one from the Crystallography Open Database"}, "values": {"infrared_active_lines": 33, "strongest_line_cm-1": 407, "its_intensity_km_per_mol": 191, "total_intensity_km_per_mol": 1296, "highest_polar_longitudinal_frequency_cm-1": 509, "lines": [{"frequency_cm-1": 37, "symmetry": "Ag", "relative_intensity": null, "raman_active": true, "kinetic_energy": "Sn 81%, F 19%"}, {"frequency_cm-1": 38, "symmetry": "Bu (⊥ b)", "relative_intensity": 9, "raman_active": false, "kinetic_energy": "F 56%, Sn 44%"}, {"frequency_cm-1": 41, "symmetry": "Bg", "relative_intensity": null, "raman_active": true, "kinetic_energy": "Sn 85%, F 15%"}, {"frequency_cm-1": 47, "symmetry": "Au (∥ b)", "relative_intensity": 1, "raman_active": false, "kinetic_energy": "Sn 91%"}, {"frequency_cm-1": 50, "symmetry": "Bg", "relative_intensity": null, "raman_active": true, "kinetic_energy": "Sn 76%, F 24%"}, {"frequency_cm-1": 51, "symmetry": "Ag", "relative_intensity": null, "raman_active": true, "kinetic_energy": "Sn 78%, F 22%"}, {"frequency_cm-1": 60, "symmetry": "Bu (⊥ b)", "relative_intensity": 9, "raman_active": false, "kinetic_energy": "Sn 56%, F 44%"}, {"frequency_cm-1": 63, "symmetry": "Bu (⊥ b)", "relative_intensity": 28, "raman_active": false, "kinetic_energy": "F 63%, Sn 37%"}, {"frequency_cm-1": 67, "symmetry": "Au (∥ b)", "relative_intensity": 0, "raman_active": false, "kinetic_energy": "F 66%, Sn 34%"}, {"frequency_cm-1": 68, "symmetry": "Ag", "relative_intensity": null, "raman_active": true, "kinetic_energy": "F 81%, Sn 19%"}, {"frequency_cm-1": 69, "symmetry": "Bg", "relative_intensity": null, "raman_active": true, "kinetic_energy": "F 61%, Sn 39%"}, {"frequency_cm-1": 70, "symmetry": "Au (∥ b)", "relative_intensity": 0, "raman_active": false, "kinetic_energy": "Sn 61%, F 39%"}, {"frequency_cm-1": 84, "symmetry": "Bg", "relative_intensity": null, "raman_active": true, "kinetic_energy": "F 53%, Sn 47%"}, {"frequency_cm-1": 89, "symmetry": "Bu (⊥ b)", "relative_intensity": 2, "raman_active": false, "kinetic_energy": "Sn 69%, F 31%"}, {"frequency_cm-1": 89, "symmetry": "Ag", "relative_intensity": null, "raman_active": true, "kinetic_energy": "Sn 75%, F 25%"}, {"frequency_cm-1": 91, "symmetry": "Bg", "relative_intensity": null, "raman_active": true, "kinetic_energy": "Sn 67%, F 33%"}, {"frequency_cm-1": 91, "symmetry": "Au (∥ b)", "relative_intensity": 0, "raman_active": false, "kinetic_energy": "F 77%, Sn 23%"}, {"frequency_cm-1": 94, "symmetry": "Au (∥ b)", "relative_intensity": 1, "raman_active": false, "kinetic_energy": "Sn 59%, F 41%"}, {"frequency_cm-1": 97, "symmetry": "Ag", "relative_intensity": null, "raman_active": true, "kinetic_energy": "F 55%, Sn 45%"}, {"frequency_cm-1": 101, "symmetry": "Ag", "relative_intensity": null, "raman_active": true, "kinetic_energy": "F 59%, Sn 41%"}, {"frequency_cm-1": 103, "symmetry": "Bg", "relative_intensity": null, "raman_active": true, "kinetic_energy": "F 51%, Sn 49%"}, {"frequency_cm-1": 107, "symmetry": "Au (∥ b)", "relative_intensity": 2, "raman_active": false, "kinetic_energy": "F 58%, Sn 42%"}, {"frequency_cm-1": 109, "symmetry": "Au (∥ b)", "relative_intensity": 0, "raman_active": false, "kinetic_energy": "F 69%, Sn 31%"}, {"frequency_cm-1": 109, "symmetry": "Bg", "relative_intensity": null, "raman_active": true, "kinetic_energy": "F 65%, Sn 35%"}, {"frequency_cm-1": 112, "symmetry": "Bu (⊥ b)", "relative_intensity": 25, "raman_active": false, "kinetic_energy": "F 58%, Sn 42%"}, {"frequency_cm-1": 116, "symmetry": "Ag", "relative_intensity": null, "raman_active": true, "kinetic_energy": "F 68%, Sn 32%"}, {"frequency_cm-1": 132, "symmetry": "Bu (⊥ b)", "relative_intensity": 27, "raman_active": false, "kinetic_energy": "F 58%, Sn 42%"}, {"frequency_cm-1": 137, "symmetry": "Bg", "relative_intensity": null, "raman_active": true, "kinetic_energy": "F 51%, Sn 49%"}, {"frequency_cm-1": 141, "symmetry": "Ag", "relative_intensity": null, "raman_active": true, "kinetic_energy": "Sn 65%, F 35%"}, {"frequency_cm-1": 144, "symmetry": "Au (∥ b)", "relative_intensity": 40, "raman_active": false, "kinetic_energy": "F 77%, Sn 23%", "motion": "stretches Sn–F"}, {"frequency_cm-1": 149, "symmetry": "Bu (⊥ b)", "relative_intensity": 54, "raman_active": false, "kinetic_energy": "F 53%, Sn 47%"}, {"frequency_cm-1": 158, "symmetry": "Bg", "relative_intensity": null, "raman_active": true, "kinetic_energy": "F 62%, Sn 38%"}, {"frequency_cm-1": 162, "symmetry": "Au (∥ b)", "relative_intensity": 7, "raman_active": false, "kinetic_energy": "F 58%, Sn 42%"}, {"frequency_cm-1": 164, "symmetry": "Bu (⊥ b)", "relative_intensity": 20, "raman_active": false, "kinetic_energy": "F 69%, Sn 31%"}, {"frequency_cm-1": 164, "symmetry": "Ag", "relative_intensity": null, "raman_active": true, "kinetic_energy": "F 58%, Sn 42%"}, {"frequency_cm-1": 172, "symmetry": "Ag", "relative_intensity": null, "raman_active": true, "kinetic_energy": "F 78%, Sn 22%"}, {"frequency_cm-1": 179, "symmetry": "Bu (⊥ b)", "relative_intensity": 70, "raman_active": false, "kinetic_energy": "F 91%"}, {"frequency_cm-1": 186, "symmetry": "Au (∥ b)", "relative_intensity": 2, "raman_active": false, "kinetic_energy": "F 60%, Sn 40%"}, {"frequency_cm-1": 188, "symmetry": "Bg", "relative_intensity": null, "raman_active": true, "kinetic_energy": "F 76%, Sn 24%"}, {"frequency_cm-1": 191, "symmetry": "Bu (⊥ b)", "relative_intensity": 5, "raman_active": false, "kinetic_energy": "F 92%"}, {"frequency_cm-1": 195, "symmetry": "Ag", "relative_intensity": null, "raman_active": true, "kinetic_energy": "F 71%, Sn 29%"}, {"frequency_cm-1": 208, "symmetry": "Ag", "relative_intensity": null, "raman_active": true, "kinetic_energy": "F 92%"}, {"frequency_cm-1": 208, "symmetry": "Au (∥ b)", "relative_intensity": 15, "raman_active": false, "kinetic_energy": "F 77%, Sn 23%"}, {"frequency_cm-1": 209, "symmetry": "Bg", "relative_intensity": null, "raman_active": true, "kinetic_energy": "F 76%, Sn 24%"}, {"frequency_cm-1": 213, "symmetry": "Bu (⊥ b)", "relative_intensity": 4, "raman_active": false, "kinetic_energy": "F 85%, Sn 15%"}, {"frequency_cm-1": 214, "symmetry": "Bg", "relative_intensity": null, "raman_active": true, "kinetic_energy": "F 91%"}, {"frequency_cm-1": 215, "symmetry": "Bu (⊥ b)", "relative_intensity": 10, "raman_active": false, "kinetic_energy": "F 91%"}, {"frequency_cm-1": 215, "symmetry": "Au (∥ b)", "relative_intensity": 0, "raman_active": false, "kinetic_energy": "F 96%"}, {"frequency_cm-1": 240, "symmetry": "Ag", "relative_intensity": null, "raman_active": true, "kinetic_energy": "F 83%, Sn 17%"}, {"frequency_cm-1": 243, "symmetry": "Bg", "relative_intensity": null, "raman_active": true, "kinetic_energy": "F 88%"}, {"frequency_cm-1": 252, "symmetry": "Au (∥ b)", "relative_intensity": 18, "raman_active": false, "kinetic_energy": "F 84%, Sn 16%"}, {"frequency_cm-1": 265, "symmetry": "Ag", "relative_intensity": null, "raman_active": true, "kinetic_energy": "F 92%"}, {"frequency_cm-1": 267, "symmetry": "Bg", "relative_intensity": null, "raman_active": true, "kinetic_energy": "F 94%"}, {"frequency_cm-1": 299, "symmetry": "Au (∥ b)", "relative_intensity": 0, "raman_active": false, "kinetic_energy": "F 96%", "motion": "stretches Sn–F"}, {"frequency_cm-1": 313, "symmetry": "Bu (⊥ b)", "relative_intensity": 64, "raman_active": false, "kinetic_energy": "F 91%", "motion": "stretches Sn–F"}, {"frequency_cm-1": 322, "symmetry": "Ag", "relative_intensity": null, "raman_active": true, "kinetic_energy": "F 95%", "motion": "stretches Sn–F"}, {"frequency_cm-1": 323, "symmetry": "Bg", "relative_intensity": null, "raman_active": true, "kinetic_energy": "F 92%", "motion": "stretches Sn–F"}, {"frequency_cm-1": 345, "symmetry": "Bu (⊥ b)", "relative_intensity": 92, "raman_active": false, "kinetic_energy": "F 91%", "motion": "stretches Sn–F"}, {"frequency_cm-1": 353, "symmetry": "Ag", "relative_intensity": null, "raman_active": true, "kinetic_energy": "F 88%", "motion": "stretches Sn–F"}, {"frequency_cm-1": 365, "symmetry": "Bg", "relative_intensity": null, "raman_active": true, "kinetic_energy": "F 88%", "motion": "stretches Sn–F"}, {"frequency_cm-1": 373, "symmetry": "Ag", "relative_intensity": null, "raman_active": true, "kinetic_energy": "F 89%", "motion": "stretches Sn–F"}, {"frequency_cm-1": 374, "symmetry": "Au (∥ b)", "relative_intensity": 16, "raman_active": false, "kinetic_energy": "F 88%", "motion": "stretches Sn–F"}, {"frequency_cm-1": 407, "symmetry": "Au (∥ b)", "relative_intensity": 100, "raman_active": false, "kinetic_energy": "F 90%", "motion": "stretches Sn–F"}, {"frequency_cm-1": 413, "symmetry": "Bu (⊥ b)", "relative_intensity": 8, "raman_active": false, "kinetic_energy": "F 90%", "motion": "stretches Sn–F"}, {"frequency_cm-1": 417, "symmetry": "Bg", "relative_intensity": null, "raman_active": true, "kinetic_energy": "F 89%", "motion": "stretches Sn–F"}, {"frequency_cm-1": 419, "symmetry": "Ag", "relative_intensity": null, "raman_active": true, "kinetic_energy": "F 92%", "motion": "stretches Sn–F"}, {"frequency_cm-1": 434, "symmetry": "Au (∥ b)", "relative_intensity": 15, "raman_active": false, "kinetic_energy": "F 89%", "motion": "stretches Sn–F"}, {"frequency_cm-1": 450, "symmetry": "Bu (⊥ b)", "relative_intensity": 32, "raman_active": false, "kinetic_energy": "F 90%", "motion": "stretches Sn–F"}, {"frequency_cm-1": 475, "symmetry": "Bg", "relative_intensity": null, "raman_active": true, "kinetic_energy": "F 90%", "motion": "stretches Sn–F"}]}, "ground_state": {"method": "r²SCAN", "program": "dft", "energy_above_hull_meV_per_atom": 0, "magnetic_order": "none"}, "notes_on_the_results": {"notes": ["The second strongest line, at 345 cm⁻¹, is 92% as strong as the strongest, so a small error could make them change places.", "The Born charges, as means over directions and each element's atoms, are 3.11 for Sn and −1.55 for F. A line's dipole needn't follow from the mean Born charges, since their principal values run from −3.28 to −0.52 for F."]}, "run_times": {"this_property": ["r²SCAN DFPT Γ-point phonons, permittivity and Born charges with their ground state (24 atoms, 25 k-points, further k-points of its own for the field's response): 2.5 min on 16 vCPUs (Intel Xeon)."]}}